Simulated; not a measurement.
{"material": "amorphous Al₇₇Hf₁₇Sr₆ oxide", "nominal_atomic_percent": {"Al": 30.14, "Hf": 6.65, "O": 60.86, "Sr": 2.35}, "how_its_cells_were_made": "The learned potential PET-MAD-S 1.6 cooled 6 melts of about 100 atoms (starting temperature 3300 to 3500 K) at 73 to 77 K/ps, with its pressure corrected to DFT's, to 45% of their starting temperature, and then to 300 K in a few ps. VASP, in r²SCAN+rVV10 without spin, then relaxed each glass's atoms and volume at 0 K. Springs kept the hot anions from pairing. So fast a quench leaves more disorder than a real glass has, and the composition may really crystallise or unmix.", "cell": "Number 1 of 6. One cell's values scatter about the glass's.", "atoms_in_the_cell": {"Al": 30, "Hf": 7, "O": 61, "Sr": 2}, "structure": {"method": "A learned potential's quench, last relaxed in r²SCAN+rVV10 by our DFT code.", "cubic_cell_side_angstrom": 10.425, "positions_angstrom": {"Al": [[5.58, 4.83, 9.13], [2.28, 5.07, 9.52], [3.17, 3.88, 6.86], [5.58, 5.25, 6.5], [9.31, 0.59, 7.67], [6.14, 7.8, 6.89], [10.39, 4.07, 7.88], [0.94, 8.86, 6.46], [6.11, 2.27, 7.85], [0.27, 7.33, 3.92], [8.1, 2.51, 9.65], [3.58, 7.9, 10.33], [3.25, 7.81, 2.79], [1.26, 1.71, 6.15], [9.18, 1.43, 4.44], [6.0, 0.27, 5.54], [3.17, 7.35, 7.47], [2.54, 5.94, 5.19], [9.46, 0.56, 1.04], [4.71, 0.46, 2.79], [4.55, 5.34, 1.13], [7.98, 6.91, 3.6], [8.64, 5.52, 6.44], [1.25, 9.59, 9.48], [5.3, 5.85, 3.91], [6.94, 3.34, 5.27], [7.58, 9.88, 3.03], [3.17, 3.46, 3.42], [8.57, 8.96, 5.84], [0.78, 1.83, 9.47]], "Hf": [[6.88, 7.44, 0.61], [0.41, 3.85, 1.1], [9.01, 7.55, 8.65], [3.45, 0.08, 7.37], [0.25, 7.57, 1.0], [6.37, 10.3, 10.1], [10.19, 4.16, 4.14]], "O": [[6.32, 1.92, 6.11], [3.72, 5.72, 6.62], [10.25, 9.47, 1.25], [2.2, 0.73, 9.26], [5.12, 0.9, 8.61], [5.93, 6.21, 8.03], [4.88, 3.76, 7.61], [9.39, 4.26, 2.31], [8.68, 5.72, 4.66], [2.22, 8.86, 0.38], [0.18, 2.01, 7.56], [5.19, 8.58, 10.28], [9.48, 5.65, 8.08], [2.75, 4.06, 5.07], [1.61, 0.01, 5.98], [3.54, 1.8, 2.96], [3.81, 6.91, 1.36], [4.52, 8.49, 7.4], [8.32, 2.92, 4.35], [9.48, 7.13, 2.66], [6.24, 0.36, 3.76], [6.06, 5.63, 0.26], [0.42, 2.09, 4.6], [7.86, 8.59, 4.17], [2.09, 8.99, 7.95], [0.3, 8.04, 9.44], [9.93, 4.19, 6.19], [10.12, 0.34, 9.37], [1.96, 7.4, 6.13], [4.39, 4.5, 2.61], [1.75, 3.3, 9.96], [7.22, 9.23, 1.48], [6.83, 9.42, 6.41], [8.9, 0.44, 5.82], [7.8, 1.4, 8.26], [10.25, 8.51, 5.09], [6.56, 3.31, 9.35], [3.68, 6.63, 4.01], [1.13, 5.67, 0.39], [6.49, 6.59, 2.7], [9.67, 3.31, 9.5], [1.55, 3.75, 2.71], [0.36, 1.75, 0.99], [0.94, 5.81, 4.38], [8.99, 0.54, 2.93], [3.97, 4.54, 10.08], [7.94, 1.22, 0.41], [2.8, 2.13, 6.89], [7.27, 4.41, 6.66], [5.92, 6.71, 5.44], [1.49, 7.92, 2.79], [8.1, 7.32, 6.74], [5.27, 0.65, 1.12], [1.74, 4.56, 7.85], [7.44, 8.69, 9.29], [3.76, 9.44, 2.92], [9.71, 9.2, 7.38], [5.56, 4.33, 4.83], [4.3, 0.15, 5.66], [3.03, 6.72, 9.11], [8.74, 6.89, 0.18]], "Sr": [[3.76, 2.11, 0.09], [1.51, 0.11, 2.96]]}}, "density": {"method": "The volume that VASP's r²SCAN+rVV10 gave after the learned potential's quench.", "known_error": "It was 4% from the measured density (root mean square) in 45 oxide glasses and dense films.", "g_per_cm3": 4.7}, "thermal_conductivity": {"method": "Calculated by the harmonic theory of Allen and Feldman, in r²SCAN+rVV10 without spin, by our plane-wave PAW DFT code. That relaxed the cell's atoms again at its volume, to 0.003 eV/Å, and found its force constants by perturbation theory, at 500 eV and Γ. They were interpolated to 4×4×4 wavevectors, with the long-ranged forces of the Born charges. A mode's diffusivity sums its couplings to the others by the heat flux, and we gave that sum's delta function a Gaussian's standard deviation of 1.4 meV, which is four spacings of the lower half of the modes. The modes have Bose–Einstein statistics, and the structure is frozen at every temperature. Anharmonicity, the long free paths of sound waves, any electrons' heat and a film's interfaces are left out.", "known_error": "It usually reads low, and it failed its check on films. For about 55 bulk oxide glasses at room temperature, it gave a median 0.8 of the measured value, and 0.65 to 1.1 for eight in ten. About a quarter of those were measured as diffusivities, which we multiplied by our own heat capacities. For 19 oxide and nitride films the median was 0.8 too, but that range was 0.5 to 1.6, and it predicted the changes between one laboratory's films no better than assuming none. In–Zn and In–Ga–Zn oxides read 0.45 to 0.75, and no oxide of Hf or Zr could be checked. Other temperatures are nearly unchecked, and the cold values can be much lower still, as Si₃N₄'s was at 100 K.", "at_300_k_w_per_m_k": 1.11, "along_x_y_and_z_at_300_k_w_per_m_k": [1.09, 1.17, 1.06], "by_temperature_w_per_m_k": {"100 K": 0.407, "150 K": 0.654, "200 K": 0.85, "250 K": 0.997, "300 K": 1.11, "400 K": 1.25, "500 K": 1.33, "600 K": 1.38}}, "dielectric_response": {"method": "Perturbation theory in r²SCAN+rVV10 by our DFT code, on a shifted 2×2×2 mesh, with the ions' part from the harmonic modes at Γ. One soft mode can dominate that part in a cell.", "known_error": "These weren't themselves checked against measurements. In 356 oxide cells both constants were a median 2% above those of a method in VASP, whose static constant erred by about 25% against measured oxides. That one was 1.6 to 1.8 times too high for five of nine films with much La or Zr, and only 0.4 to 0.6 of the four highest measured constants, those of Nb₂O₅, SrTa₂O₆, LaLuO₃ and a bismuth borate.", "electronic_dielectric_constant": 3.12, "static_dielectric_constant": 10.4, "mean_born_charges_e": {"Al": 2.82, "Hf": 4.53, "O": -1.99, "Sr": 2.51}}, "run_times": ["r²SCAN+rVV10 relaxation, perturbation theory with a field and Allen–Feldman sums in our DFT code (100 atoms): 427 s on 16 vCPUs (AMD EPYC)."]}